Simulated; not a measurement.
{"formula": "PtSi", "space_group": "Pnma", "property": "an error bar on a formation energy", "method": {"name": "BEEF-vdW's ensemble, starting from the crystal as relaxed in r²SCAN", "program": "VASP 6.6.1", "settings": {"compare": "elements"}, "run_in": "BEEF-vdW", "as_run": ["Energies in BEEF-vdW, by VASP. Each spread is one standard deviation over its ensemble of functionals, with the structures and densities held.", "The crystal was relaxed again in BEEF-vdW, without spin, as its ground state had no moments, and its volume grew by 2.9%."], "by_quantity": ["formation energy: BEEF-vdW, with its ensemble's spread"], "in_general": "The crystal, its elements and competing phases are relaxed in BEEF-vdW, which has an ensemble of variants (Wellendorff et al., 2012). All variants are GGAs with the same dispersion, so their spread misses shared errors. Of our 124 nonmagnetic compounds, 65% had a measured enthalpy within one spread. BEEF-vdW's formation enthalpies averaged 0.18 eV per atom too shallow for insulators, 0.12 for carbides, nitrides and borides, and about right for intermetallics. VASP gives the energies, their parts, forces and stresses, and ASE makes the ensemble's members from the parts. Our own scripts step the structures to their minima, take differences between phases, and work out the members' spread and shares."}, "notes": ["Energies in BEEF-vdW, by VASP. Each spread is one standard deviation over its ensemble of functionals, with the structures and densities held.", "It wasn't set against any competing phase."], "structure": {"cell": {"a": 5.616, "b": 3.61, "c": 5.95}, "sites": [["Pt", "4c", 0.0069, 0.25, 0.1938], ["Si", "4c", 0.3223, 0.25, 0.9176]], "relaxed_in": "r²SCAN", "starting_structure": "a measured one from the Crystallography Open Database"}, "values": {"formation_energy_in_BEEF-vdW_in_eV_per_atom": -0.592, "spread_of_the_formation_energy_over_BEEF-vdW's_ensemble_in_eV_per_atom": 0.148}, "notes_on_the_results": {"notes": ["The crystal was relaxed again in BEEF-vdW, without spin, as its ground state had no moments, and its volume grew by 2.9%.", "Formation energy: −0.592 eV per atom, with a spread of 0.148, from fcc Pt (space group Fm-3m, ferromagnetic in BEEF-vdW, unlike the real metal) and Si (space group Fd-3m)."], "on_the_method": {"uncertainty_of_the_calculation": {"formation energy": "0.15 eV per atom"}}}, "run_times": {"this_calculation": ["VASP, BEEF-vdW single point, 2 runs (8 atoms): 19 s (54 k-points, light settings) and 98 s (400 k-points) on 16 vCPUs (AMD EPYC).", "The learned potential PET-OMat, finite-difference Hessian to precondition DFT's relaxation, 2 runs (8 atoms): 10 s each on 4 vCPUs (AMD EPYC).", "VASP, BEEF-vdW relaxation, 2 runs (8 atoms, 4 steps): 2.0 min (160 k-points) and 4.5 min (400 k-points) on 16 vCPUs (AMD EPYC).", "VASP, BEEF-vdW single point with its error ensemble, 3 runs: from 25 s (2 atoms, 8×8×8 k-mesh) to 71 s (8 atoms, 400 k-points) on 16 vCPUs, summing to 2.1 min.", "Together these used 2.8 vCPU-hours."]}}